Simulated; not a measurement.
{"formula": "BaCuPuS3", "space_group": "Cmcm", "property": "effective masses", "method": {"name": "r²SCAN without spin–orbit coupling or phonons, as the bare bands' conductivity masses, averaged over each edge's carriers at 300 K", "program": "The DFT code and BoltzTraP2 26.3.1", "known_error": "We have no test on magnets or on bands as narrow as its electrons', whose masses depend strongly on the functional, and whose real carriers often hop as small polarons."}, "notes": ["A carrier's mass is the harmonic mean over directions.", "The distance to the next band is the least at one k-point, among the states within 0.1 eV of the edge.", "A density-of-states mass is that of one band with both spins which would hold as many carriers.", "The moments are held in their order, which a real crystal may have lost at 300 K. Another order, even of nearly the same energy, can halve or double a heavy mass.", "In reality an actinide's 5f bands are much changed by spin–orbit coupling and by correlation, which are left out, so the figures for any edge that is made of them are only a rough guide.", "Coordinates of k are in the reciprocal axes of the conventional cell.", "The remaining notes are on the crystal's structure and ground state.", "A partly filled 5f shell has several states in r²SCAN, and a calculation can end in one that is up to 0.1 eV per atom above the lowest, with another gap and another ranking of the magnetic orders.", "r²SCAN puts the filled 5f levels of plutonium too high and the empty ones too low, so the real gap may be much wider than r²SCAN's.", "With spin–orbit coupling a gap in r²SCAN is usually too narrow, so it needn't be nearer the real one than the gap without.", "r²SCAN can choose the wrong magnetic order, or give one to a crystal that really has none."], "caution": "Some of these results are doubtful; see the notes after them.", "structure": {"cell": {"a": 4.07, "b": 13.524, "c": 10.469}, "sites": [["Ba", "4c", 0, 0.2556, 0.25], ["Cu", "4c", 0, 0.5323, 0.25], ["Pu", "4a", 0, 0, 0], ["S", "4c", 0, 0.9335, 0.25], ["S", "8f", 0, 0.3679, 0.5696]], "relaxed_in": "r²SCAN", "starting_structure": "a calculated one from the Alexandria database"}, "values": {"electron_mass_mₑ": 4.0, "electron_masses_by_direction_mₑ": {"along c": 2.2, "along a": 4.6, "along b": 12}, "electron_density_of_states_mass_mₑ": 4.3, "effective_density_of_conduction_states_at_300_K_per_cm3": 2.3e+20, "conduction_bottom_at": "zone-boundary point k = (0, 1, 0)", "distance_to_the_next_conduction_band_of_its_spin_eV": 0.0, "distance_to_the_conduction_bottom_of_the_other_spin_eV": 0.37, "hole_mass_mₑ": 0.96, "hole_masses_by_direction_mₑ": {"along c": 0.46, "along a": 1.2, "along b": 7.0}, "hole_density_of_states_mass_mₑ": 0.88, "effective_density_of_valence_states_at_300_K_per_cm3": 2.1e+19, "valence_top_at": "Γ", "distance_to_the_next_valence_band_of_its_spin_eV": 0.19, "distance_to_the_valence_top_of_the_other_spin_eV": 1.16}, "ground_state": {"method": "r²SCAN", "program": "dft", "energy_above_hull_meV_per_atom": 0, "magnetic_order": "ferromagnetic", "kind_of_order_is_decided_in_this_method": false}, "notes_on_the_results": {"notes": ["The gap of these bands, 0.43 eV, is well under HSE06's, 1.15, so their edges may be other states than the real ones, or have other shapes.", "The remaining notes are on the crystal's structure and ground state.", "The ground state's moments on plutonium are the spins alone, without the orbital moments that spin–orbit coupling brings. The real moments on plutonium, and their order, may be quite different, or they may vanish.", "The magnetic order is undecided, since the lowest states are too close to rank with confidence.", "The gap depends on the order: in r²SCAN and on the same k-points, another state, with opposed spins and no net moment, has a gap that is 0.06 eV wider."]}, "run_times": {"this_property": ["r²SCAN single point with band energies, 6 runs (12 atoms, 144 k-points, spin-polarised): from 78 s (bands at 48 k-points) to 3.1 min (bands at 320 k-points) on 16 vCPUs (Intel Xeon), summing to 12 min.", "BoltzTraP2, band interpolation and Boltzmann transport (12 atoms, 12 bands, 709 irreducible k-points): 19 s on 4 vCPUs (Intel Xeon).", "Together these used 3.1 vCPU-hours."]}}